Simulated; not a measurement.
{"formula": "Ag12ZnAl3", "space_group": "P4/mmm", "property": "plasma frequency and Fermi velocity", "method": {"name": "r²SCAN", "program": "The DFT code and BoltzTraP2 26.3.1", "known_error": "In our tests on 28 metals, its plasma frequencies missed the measured ones by 13% in the median and were mostly too high, most of all in the magnets Fe and FeSn, at 1.7 and 2.6 times the measured."}, "notes": ["BoltzTraP2 interpolated the bands from 3570 irreducible k-points. The sums over the Fermi surface are at 300 K, without spin–orbit coupling. The plasma frequency is Drude's, unscreened. All electrons are taken to have one mean free path λ, which isn't calculated. Correlations that make electrons heavier are left out."], "values": {"plasma_frequency_eV": 7.58, "rms_fermi_velocity_1e5_m_per_s": 11.4, "resistivity_times_mean_free_path_1e-16_ohm_m2": 10.1, "lowest_plasma_frequency_eV": 7.32, "highest_plasma_frequency_eV": 7.71, "resistivity_times_mean_free_path_along_best_axis_1e-16_ohm_m2": 9.69, "resistivity_times_mean_free_path_along_worst_axis_1e-16_ohm_m2": 11.1}, "structure": {"cell": {"a": 4.067, "c": 16.072}, "sites": [["Ag", "1a", 0, 0, 0], ["Ag", "1b", 0, 0, 0.5], ["Ag", "2g", 0, 0, 0.2491], ["Ag", "4i", 0, 0.5, 0.1245], ["Ag", "4i", 0, 0.5, 0.3745], ["Zn", "1c", 0.5, 0.5, 0], ["Al", "1d", 0.5, 0.5, 0.5], ["Al", "2h", 0.5, 0.5, 0.249]], "relaxed_in": "r²SCAN", "starting_structure": "a calculated one from the Alexandria database"}, "ground_state": {"method": "r²SCAN", "program": "dft", "energy_above_hull_meV_per_atom": 43, "magnetic_order": "none"}, "notes_on_the_results": {"notes": ["The plasma frequency is 7.71 eV in the ab plane and 7.32 along c, with a root mean square of 7.58. On their own k-mesh, these sums have 0.28 states per eV and atom at the Fermi level.", "The resistivity times λ is 9.69 × 10⁻¹⁶ Ω m² in the ab plane and 11.1 along c, with a harmonic mean of 10.1."]}, "run_times": {"this_property": ["r²SCAN single point with band energies, 19 runs (16 atoms, 196 k-points): from 8 s (bands at 40 k-points) to 59 s (bands at 510 k-points) on 16 vCPUs, summing to 9.0 min.", "BoltzTraP2, band interpolation and Boltzmann transport, 5 runs (16 atoms, 10 bands): from 18 s (40 irreducible k-points) to 28 s (1,309 irreducible k-points) on 4 vCPUs (AMD EPYC), summing to 1.7 min.", "BoltzTraP2, band interpolation and Boltzmann transport (16 atoms, 10 bands, 3,570 irreducible k-points): 80 s on 32 vCPUs (AMD EPYC).", "Together these used 3.2 vCPU-hours."]}}